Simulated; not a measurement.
{"formula": "VH2", "space_group": "I4/mmm", "property": "magnetic moments under pressure", "method": {"name": "r²SCAN, from cells of slightly less and more volume with the shape and atoms relaxed, at 0 K", "program": "dft", "known_error": "In our tests of r²SCAN on three strongly magnetic metals, the net moment's fall with pressure was within 12% of the measured one in two of them, but three times too small in YFe₂, and in 29 crystals whose d ln m/d ln V was 1 or more, another meta-GGA found no magnetic order in half, and typically differed by a factor of two in the rest."}, "notes": ["r²SCAN can give V, Cr or Mn moments that are too large, or that the real metal lacks, and may then make it far too soft. In one test, on ten metals in which a third or more of the atoms were of those elements and had at least 1 μB, three bulk moduli were 24 to 43% below the measured ones, and the rest within 18%."], "caution": "The crystal's structure or ground state is in some doubt; see the notes after the results.", "structure": {"cell": {"a": 3.087, "c": 4.155}, "sites": [["V", "2a", 0, 0, 0], ["H", "4d", 0, 0.5, 0.25]], "relaxed_in": "r²SCAN", "starting_structure": "a measured one from the Crystallography Open Database"}, "values": {"log_moment_slope_with_log_volume": 1.51, "hydrostatic_bulk_modulus_GPa": 123}, "ground_state": {"method": "r²SCAN", "program": "dft", "energy_above_hull_meV_per_atom": 0, "magnetic_order": "antiferromagnetic"}, "notes_on_the_results": {"notes": ["With 2% less and more volume (steps of 0.02 in ln V), and the shape and atoms relaxed, in the same magnetic order, the pressure changes by +2.56 and −2.35 GPa, which is a bulk modulus of 123 GPa. Each 1% of volume changes a by 0.31% and c by 0.38%.", "The integral of the spin density's size, which is 0.65 μB per atom, changes by −3.04% when squeezed and by +2.99% when stretched, so d ln m/d ln V is 1.51.", "The remaining notes are on the crystal's structure and ground state.", "The crystal's relaxation began in space group Fm-3m with 3 atoms in the primitive cell, and didn't keep that symmetry.", "Only some starts reach its moments, and DFT often gives such a metal moments that the real one lacks, so this one's may not be real."]}, "run_times": {"this_property": ["r²SCAN relaxation in a fixed cell, 5 runs (6 atoms, 2,048 k-points, spin-polarised, 1 step): 6 to 9 s each on 16 vCPUs, summing to 36 s."]}}